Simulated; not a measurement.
{"formula": "ReB4", "space_group": "P6_3/mmc", "property": "the elastic constants, and the bulk, shear and Young's moduli, in HSE06", "method": {"name": "small strains in HSE06, starting from the crystal as relaxed in HSE06", "program": "dft", "run_in": "HSE06", "as_run": ["The DFT code strained the relaxed crystal in HSE06. Its stresses are corrected for a coarse k-mesh by runs of r²SCAN. r²SCAN has next to no gap there, so a second coarse mesh checks that correction."], "in_general": "The crystal is relaxed in HSE06, with D3 dispersion if its ground state is in HSE06+D3 or has layers, chains or molecules, and strained slightly along each independent direction, in its magnetic order. Each cell's atoms are relaxed on a coarse k-mesh, and r²SCAN's change of stress on a fine one corrects for that, except in magnetic, correlated or nearly gapless insulators. The moduli are Hill's means at 0 K. The DFT code relaxes the crystal and each strained cell's atoms, and gives the stresses. Our own scripts combine them and fit the constants.", "caveats": ["Those differ slightly, which adds to the error of any difference between the runs, and can by itself fail a check."]}, "structure": {"cell": {"a": 2.913, "c": 10.77}, "sites": [["Re", "2c", "1/3", "2/3", 0.25], ["B", "4f", "1/3", "2/3", 0.0417], ["B", "4f", "1/3", "2/3", 0.6157]], "relaxed_in": "HSE06", "starting_structure": "a guess, made by putting its elements into the structure of WB4 from the Open Quantum Materials Database"}, "values": {"bulk_modulus_in_HSE06_in_GPa": 336, "shear_modulus_in_HSE06_in_GPa": 255, "Young's_modulus_in_HSE06_in_GPa": 610}, "notes_on_the_results": {"notes": ["The DFT code strained the relaxed crystal in HSE06. Its stresses are corrected for a coarse k-mesh by runs of r²SCAN. r²SCAN has next to no gap there, so a second coarse mesh checks that correction.", "Elastic constants in GPa (atoms relaxed under strains of about 2%, x along a and y in the plane of a and b): C₁₁ = 628, C₁₂ = 135, C₁₃ = 121, C₃₃ = 1094, C₄₄ = 207.", "A polycrystal, by Hill's mean: bulk modulus 336 GPa, shear modulus 255 GPa, Young's modulus 610 GPa, Poisson's ratio 0.20.", "With 300 k-points on the coarse mesh in place of 243, the bulk and shear moduli are 335 and 253 GPa, and single strains' stiffnesses move by up to 1%.", "Held at HSE06's lattice and not its own, and with its atoms relaxed, r²SCAN gives a bulk modulus of 337 GPa and a shear modulus of 248 GPa."], "on_the_method": {"caveats": ["With 300 k-points on the coarse mesh in place of 243, the bulk and shear moduli are 335 and 253 GPa, and single strains' stiffnesses move by up to 1%."]}}, "run_times": {"this_calculation": ["r²SCAN relaxation in a fixed cell for the elastic constants, 5 runs (10 atoms, 2,400 k-points): from 7 s (4 steps) to 31 s (5 steps) on 16 vCPUs, summing to 88 s.", "HSE06 relaxation in a fixed cell for the elastic constants, 4 runs (10 atoms, 243 k-points): from 26 s (4 steps) to 3.2 min (5 steps) on 16 vCPUs, summing to 5.1 min.", "r²SCAN single point for the elastic constants, 8 runs (10 atoms): from 4 s (243 k-points) to 6 s (300 k-points) on 4 vCPUs (AMD EPYC), summing to 37 s.", "r²SCAN single point for the elastic constants, 2 runs (10 atoms, 2,400 k-points): 6 to 7 s each on 4 vCPUs (AMD EPYC).", "r²SCAN single point for the elastic constants, 2 runs (10 atoms, 2,400 k-points): 7 to 8 s each on 16 vCPUs (AMD EPYC).", "HSE06 single point for the elastic constants, 4 runs (10 atoms, 300 k-points): 18 to 36 s each on 16 vCPUs (AMD EPYC), summing to 1.7 min.", "Together these used 2.3 vCPU-hours."]}}